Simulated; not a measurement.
{"title": "Selective deposition: a molecule's loss from a full layer of SiMe₂(NMe₂)₂ [bis(dimethylamino)dimethylsilane] on β-Si₃N₄(0001) with 6.0 OH and 6.0 NH per nm², by H₂ [hydrogen]", "notation": "A star marks what is bound to the surface. Where an atom or a bond is called the face's, it may be the layer's.", "scope": "Only a few sorts of loss were searched, and “the by-product” is whatever leaves the layer. No other isomer of what leaves was searched.", "series": [{"series": "Selective deposition: a molecule's loss from a layer of SiMe₂(NMe₂)₂ [bis(dimethylamino)dimethylsilane] on each surface, by H₂ [hydrogen]", "what_changes": "the surface"}, {"series": "Selective deposition: a molecule's loss from a layer of each inhibitor on β-Si₃N₄(0001) with 6.0 OH and 6.0 NH per nm², by H₂ [hydrogen]", "what_changes": "the inhibitor"}, {"series": "Selective deposition: a molecule's loss from a layer of SiMe₂(NMe₂)₂ [bis(dimethylamino)dimethylsilane] on β-Si₃N₄(0001) with 6.0 OH and 6.0 NH per nm², by each co-reactant", "what_changes": "the co-reactant"}], "method": {"slab": "The slab was cut from the bulk crystal, with five atomic planes. Its lowest layers are held at the bulk's places, and their cut bonds are capped with H. Its top was annealed with the learned potential PET-MAD-S 1.6, and r²SCAN+rVV10 then chose among several forms. It carries a layer of SiC₄H₁₂N from SiMe₂(NMe₂)₂, held by Si–O bonds, in place of some of the face's H (SiMe₂(NMe₂)₂ + H* → SiC₄H₁₂N* + C₂H₇N), with 3 in the cell, or 2.0 per nm². Learned potentials proposed that packing, and it's full by our own criterion. For each sort of loss up to three molecules were tried, from the half that the potential finds better held (or the nearest pairs, for a disulfide), and the easiest is given. A weaker one may go sooner, and the last ones later. For this record DFT relaxed all but the 60 held atoms of the slab's 201 (Si₄₈C₁₂H₆₉N₆₃O₉), in a periodic cell of 13.16 by 13.16 Å at 120° (1.50 nm²) that is 27.5 Å high.", "dft": "Plane-wave PAW DFT, with a cutoff of 540 eV (around which the plane waves fade out), the Γ point alone, Gaussian smearing of 0.01 eV and a dipole correction. Each gas is one molecule in a box, at the same cutoff. Structures were converged on r²SCAN+rVV10's own forces, to 0.03 eV/Å unless a doubt says otherwise, by our optimiser, in which a learned potential only chooses the next point. Each energy is then a single point with a search for lower electronic states, magnetic ones included. The values in HSE06-D3(BJ), optB88-vdW, rev-vdW-DF2 and ωB97M-V are such single points on r²SCAN+rVV10's structures, and not those methods' own minima or saddles.", "search_for_poses": "The bound state is the lowest unreacted one that the searches for reactions met, so only places near the reacting sites were tried.", "search_for_reactions": "The sorts of reaction were chosen by rule, from the molecule's groups and the face's sites. Each was searched with the potential PET-MAD (PET-MAD-S 1.6, learned from r²SCAN without spin), with D3(BJ) added, from many docked starts at a few sites of each kind, by climbing from half-made bonds and by driving them. DFT followed the likeliest paths of the likeliest sorts, going by their tops and by how firmly their products are held. A product is its own path's, and a lower one may lie at another site. A saddle has a negative curvature in DFT, and was followed down on both sides. No barrier was searched for between the gas, the bound state and a path's own start. A lower path, or another reaction altogether, may exist.", "warnings": "The optimiser's points go through the program's interface for dynamics, which can warn of a trajectory's energy whenever the search jumps to an unrelated structure. A real change of electronic state at a given structure shows against its single point, and is then listed as a doubt.", "states": "All of these are r²SCAN+rVV10's, unless a key names another method. An atom's number is its place in the cell, and a bonded neighbour is any atom within about 1.3 times the sum of the covalent radii, which at a saddle can be a mere contact. Energies count from the surface before the step, with any arriving gas far away. An imaginary wavenumber is from DFT's curvature along a direction that the optimiser's model gave, so its size is a lower limit. A slab's gap and edges are those of the whole thin slab at its k-points, surface states and underside included, so they aren't the material's own. Where a molecule has no bound empty level, its LUMO is a state of its box. The dipole is the whole cell's, and is positive where its positive end is on top. Lists of vibrations hold the other atoms still, and so can give a smaller imaginary one. Positions are those of the molecule and the atoms that hold it, with the vacuum along +z."}, "known_errors": ["This method's transition states missed our check against measurements: r²SCAN+rVV10 put 18 of 19, mostly of small molecules on silicon and metals, lower against the gas than experiments do, and was off by 0.38 eV on average (76% of their mean size, or 3.7 decades in a rate at 250 °C), and rev-vdW-DF2 by 0.30 eV (59%). A second check judged r²SCAN+rVV10's mean errors by pass marks that we fixed beforehand. Its measurements are mostly of small molecules, and its desorptions mostly of weakly bound ones, near 200 K. The 55 free-energy barriers to desorption from metals were 22% off, mostly too high, which passes, but is no better than guessing one value for all (rev-vdW-DF2 was 30% off, mostly too low, and misses). Without Au and Ag r²SCAN+rVV10's error is 32%, which would miss. The 31 on bare oxides and graphite were 18% off, which passes (rev-vdW-DF2 was 29% off, and misses). The 20 prefactors of desorption were 1.5 decades off, mostly too high, which only just passes, but is no better than guessing one value for all. The 16 free-energy barriers to a first reaction on metals were 26% off, mostly too low, which misses (rev-vdW-DF2 was 26% off, mostly too low, and misses). The 14 free-energy barriers to a layer's decomposition on metals were 51% off, mostly too high, which misses, and is no better than guessing one value for all (rev-vdW-DF2 was 50% off, and misses). The worst was four times too high, in a perfect layer that left its fragments no free site, and 3 more layers gave no value. The 10 chances that a precursor reacts at a collision were 4.2 decades off, too high in 8, which misses, and is no better than guessing one value for all (rev-vdW-DF2 was 4.0 decades off, too high in 8, and misses). About half of those references are our estimates from the dose that saturates a face, whereas the calculation is for its best site. The 12 chances that H₂ or CH₄ reacts at a collision with a metal were 1.6 decades off, too high in 12, which passes (rev-vdW-DF2 was 1.0 decades off, too high in 10, and passes). The 43 full layers' densities were 27% off, which misses. On metals the outcome was right for 42 of 43 molecules that react on heating, and 18 of 27 that leave whole, which misses. Another 5 of its slowest cases hadn't ended. No rate was checked for a precursor of Mo, Ru or Hf, on a native oxide, or for any precursor on a layer.", "Outside the rates, energies are electronic ones, extrapolated to no smearing, with no zero-point, thermal or entropy terms and no spin–orbit coupling. They hold for this slab and coverage, and the slab's size wasn't varied for this case.", "The layer is one small, perfect patch, and its neighbours' rearranging adds noise to every energy. A molecule beside a gap, a step or an earlier loss may go much sooner. One that has made further bonds to the face or to its neighbours, which this layer leaves out, may go much later.", "These are calculated steps on ideal slabs, and no forecast of whether or where a film grows, even where the methods agree. A rule that we built on such steps called 22 of 50 published cases of selective deposition rightly (44%), where always saying “no selectivity” gets 25.", "The hydroxylated Si₃N₄ slab isn't in its lowest form. The values here count from the slab as it was prepared, unless they say otherwise."], "binding": {"value": {"quantity": "adsorption energy, which is negative where it binds. With its sign turned it's the barrier to desorption, if none lies in the way of adsorption", "eV": {"r²SCAN+rVV10": -0.03, "HSE06-D3(BJ)": -0.05, "optB88-vdW": -0.06, "rev-vdW-DF2": -0.04, "ωB97M-V": -0.04}, "agreement": "The slab's 5 methods with dispersion agree on the sign, and span 0.03 eV."}, "held_by": "no bond or hydrogen bond, going by distances", "shortest_distances_Å": {"its H to the face's H": 2.76}, "states": {"the surface alone": {"bonded_neighbours_Å": {"H154": "C153 1.09", "H156": "C153 1.09"}, "bader_charges_e": {"H154": 0.0, "H156": 0.0}, "gap_eV": {"r²SCAN+rVV10": 4.65, "HSE06-D3(BJ)": 5.07}, "band_edges_from_the_vacuum_eV": {"r²SCAN+rVV10": {"highest_filled": -5.1, "lowest_empty": -0.45}, "HSE06-D3(BJ)": {"highest_filled": -5.7, "lowest_empty": -0.62}}, "dipole_e_Å": 0.05}, "the free molecule": {"bonded_neighbours_Å": {"H202": "H203 0.74", "H203": "H202 0.74"}, "bader_charges_e": {"H202": 0.0, "H203": 0.0}, "homo_lumo_gap_eV": {"r²SCAN+rVV10": 10.91, "HSE06-D3(BJ)": 11.49}}, "the bound molecule": {"bonded_neighbours_Å": {"H154": "C153 1.09", "H156": "C153 1.09", "H202": "H203 0.74", "H203": "H202 0.74"}, "bader_charges_e": {"H154": -0.01, "H156": 0.0, "H202": 0.0, "H203": 0.0, "sum over the atoms from the gas": 0.0}, "gap_eV": {"r²SCAN+rVV10": 4.67, "HSE06-D3(BJ)": 5.07}, "dipole_e_Å": 0.06}}, "vibrations": {"method": "r²SCAN+rVV10, harmonic, with imaginary wavenumbers written as negative", "moving_atoms": "H2", "zero_point_energy_less_the_reactants_eV": 0.02, "wavenumbers_per_cm": [4409, 113, 85, 70, 28, 22]}, "positions_Å": "C153 16.29 -2.39 16.78; H154 16.37 -2.53 17.86; H156 16.02 -1.34 16.61; H202 15.37 0.47 19.43; H203 15.73 -0.02 19.01"}, "reactions": [{"sort": "the group's removal with the co-reactant", "equation": "C₄H₁₂NSi* + H₂ → C₄H₁₃NSi + H*", "reacting_bonds": {"where_the_path's_search_began": "with its hydrogen going to an O atom bonded to two Si, for the second molecule that was tried", "bonds_to_form": ["Si184–H202", "H203–O139"], "bonds_to_break": ["H202–H203", "Si184–O139"]}, "outcome": "One saddle was found on the path.", "values": [{"quantity": "barrier, from the bound molecule to the highest saddle", "eV": {"r²SCAN+rVV10": 2.57, "HSE06-D3(BJ)": 2.59, "optB88-vdW": 2.64, "rev-vdW-DF2": 2.55, "ωB97M-V": 2.7}, "agreement": "The slab's 5 methods with dispersion span 0.15 eV, or 6% of r²SCAN+rVV10's value."}, {"quantity": "energy of the highest saddle, from the reactants apart", "eV": {"r²SCAN+rVV10": 2.55, "HSE06-D3(BJ)": 2.54, "optB88-vdW": 2.58, "rev-vdW-DF2": 2.5, "ωB97M-V": 2.66}, "agreement": "The slab's 5 methods with dispersion agree on the sign, and span 0.16 eV, or 6% of r²SCAN+rVV10's value."}, {"quantity": "reaction energy with all the products on the surface, from the reactants apart", "eV": {"r²SCAN+rVV10": 1.12, "HSE06-D3(BJ)": 1.02, "optB88-vdW": 1.12, "rev-vdW-DF2": 1.03, "ωB97M-V": 1.16}, "agreement": "The slab's 5 methods with dispersion agree on the sign, and span 0.14 eV, or 12% of r²SCAN+rVV10's value."}, {"quantity": "reaction energy with the by-product in the gas, from the reactants apart", "eV": {"r²SCAN+rVV10": 1.66, "HSE06-D3(BJ)": 1.64, "optB88-vdW": 1.87, "rev-vdW-DF2": 1.53, "ωB97M-V": 1.79}, "agreement": "The slab's 5 methods with dispersion agree on the sign, and span 0.34 eV, or 20% of r²SCAN+rVV10's value."}, {"quantity": "desorption energy of the by-product, which includes the surface's relaxation afterwards, with no barrier searched for", "eV": {"r²SCAN+rVV10": 0.54, "HSE06-D3(BJ)": 0.62, "optB88-vdW": 0.74, "rev-vdW-DF2": 0.5, "ωB97M-V": 0.63}, "agreement": "The slab's 5 methods with dispersion agree on the sign, and span 0.24 eV, or 44% of r²SCAN+rVV10's value."}], "states": [{"state": "the path's start", "is": "a minimum", "energy_eV": 0.16, "lengths_Å": {"Si184–H202": 3.79, "H203–O139": 4.16, "H202–H203": 0.74, "Si184–O139": 1.66}}, {"state": "the saddle", "is": "a saddle", "energy_eV": 2.55, "lengths_Å": {"Si184–H202": 1.74, "H203–O139": 1.13, "H202–H203": 1.12, "Si184–O139": 2.0}, "angles_deg": {"H203–H202–Si184": 80, "O139–Si184–H202": 69, "H202–H203–O139": 141, "Si184–O139–H203": 69}, "imaginary_wavenumber_per_cm": 876, "bonded_neighbours_Å": {"O139": "H203 1.13, Si88 1.66, Si184 2.00", "Si184": "N194 1.73, H202 1.74, C185 1.87, C189 1.88, O139 2.00", "H202": "Si184 1.74", "H203": "O139 1.13"}, "bader_charges_e": {"O139": -1.54, "Si184": 3.02, "H202": -0.6, "H203": 0.5}, "gap_eV": {"r²SCAN+rVV10": 4.43, "HSE06-D3(BJ)": 4.82}, "dipole_e_Å": -0.07}, {"state": "the path's end", "is": "a minimum", "energy_eV": 1.12, "lengths_Å": {"Si184–H202": 1.49, "H203–O139": 0.98, "H202–H203": 3.1, "Si184–O139": 3.25}, "bonded_neighbours_Å": {"O139": "H203 0.98, Si88 1.64", "Si184": "H202 1.49, N194 1.74, C189 1.86, C185 1.88", "H202": "Si184 1.49", "H203": "O139 0.98"}, "bader_charges_e": {"O139": -1.47, "Si184": 2.98, "H202": -0.71, "H203": 0.61}, "gap_eV": {"r²SCAN+rVV10": 4.18, "HSE06-D3(BJ)": 4.62}, "dipole_e_Å": -0.13}, {"state": "the surface after the step", "is": "a minimum", "lengths_Å": {"H203–O139": 0.97}, "bonded_neighbours_Å": {"O139": "H203 0.97, Si88 1.64", "H203": "O139 0.97"}, "bader_charges_e": {"O139": -1.47, "H203": 0.61}, "gap_eV": {"r²SCAN+rVV10": 4.68, "HSE06-D3(BJ)": 5.07}, "band_edges_from_the_vacuum_eV": {"r²SCAN+rVV10": {"highest_filled": -5.37, "lowest_empty": -0.69}, "HSE06-D3(BJ)": {"highest_filled": -5.99, "lowest_empty": -0.91}}, "dipole_e_Å": -0.18}, {"state": "the leaving gas", "is": "a molecule of SiC₄H₁₃N", "lengths_Å": {"Si184–H202": 1.5}, "bonded_neighbours_Å": {"Si184": "H202 1.50, N194 1.73, C185 1.87, C189 1.87", "H202": "Si184 1.50"}, "bader_charges_e": {"Si184": 2.98, "H202": -0.73}, "homo_lumo_gap_eV": {"r²SCAN+rVV10": 4.97, "HSE06-D3(BJ)": 5.34}}], "vibrations_at_its_top": {"method": "r²SCAN+rVV10, harmonic, with imaginary wavenumbers written as negative", "moving_atoms": "C4H14NOSi", "zero_point_energy_less_the_reactants_eV": 0.11, "wavenumbers_per_cm": [3130, 3114, 3099, 3089, 3083, 3082, 3034, 3008, 3005, 3005, 2953, 2941, 1880, 1633, 1517, 1494, 1481, 1470, 1464, 1451, 1449, 1445, 1441, 1431, 1304, 1298, 1271, 1264, 1197, 1162, 1120, 1082, 1057, 997, 883, 856, 811, 783, 732, 706, 672, 648, 600, 461, 414, 381, 339, 301, 292, 275, 245, 220, 194, 176, 156, 132, 125, 109, 77, 62, 48, 38, -863]}, "positions_Å": {"the saddle": "Si88 3.88 4.01 12.99; O139 4.44 4.84 14.32; Si184 4.70 4.34 16.24; C185 5.54 5.81 17.04; H186 5.75 6.58 16.29; H187 4.93 6.27 17.83; H188 6.51 5.52 17.47; C189 2.87 4.62 16.52; H190 2.63 4.53 17.58; H191 2.20 3.96 15.96; H192 2.63 5.64 16.21; C193 6.29 2.36 17.33; N194 4.97 2.76 16.89; C195 3.93 1.90 17.42; H196 6.41 2.47 18.42; H197 6.50 1.32 17.07; H198 7.06 2.97 16.85; H199 3.84 1.98 18.51; H200 4.16 0.86 17.18; H201 2.96 2.14 16.98; H202 6.16 4.11 15.32; H203 5.51 4.56 14.52", "the surface after the step": "Si88 3.90 4.02 13.02; O139 4.37 4.89 14.32; H203 5.28 5.22 14.20"}}], "rates": {"about": "Rates are by transition-state theory, from each named method's energies on r²SCAN+rVV10's structures, with a value for each temperature. The spread is the range of the methods' logarithms. rev-vdW-DF2 and optB88-vdW are close kin, so their agreement shows little. Gases are ideal, with their translation, rigid rotation, symmetry number and spin. Calculated vibrations are r²SCAN+rVV10's harmonic ones, of the whole molecule and of the surface's light atoms that it engages. A small imaginary one counts as real, and any under 50 cm⁻¹ is raised to that. Every site is taken to cover 0.2 nm², to match the calculated one, to ignore its neighbours and to trap each molecule that strikes it while it's empty. Desorption follows from that by detailed balance. “At once” marks a constant over kT/h, about 10¹³ s⁻¹, where this theory fails and no spread is given. A reaction's rate is how fast an unreacted site is converted for good, if that were its only reaction. A layer's group that leaves as a molecule counts as lost only once it's in the gas. The rate includes the wait for a molecule, so it can't exceed the collisions, and methods that all reach that limit may still differ on the barrier. Tunnelling, other conformers and a weakly bound molecule's free gliding are left out, so the spread isn't the whole error. These are single steps on an ideal face, and not rates of growth.", "celsius": [150, 250, 350, 450], "gas_pressure_Pa": 10, "log10_collisions_with_a_site_per_second": [5.3, 5.2, 5.2, 5.1], "the_whole_molecule": {"vibrations": "calculated", "entropy_of_adsorption_J_per_mol_K_at_250_C_and_1_bar": -37, "desorption": {"log10_prefactor_per_second_at_250_C": 10.9, "log10_rate_constant_per_second": {"r²SCAN+rVV10": [11.6, 11.5, 11.4, 11.3], "rev-vdW-DF2": [11.4, 11.4, 11.3, 11.2], "optB88-vdW": [11.2, 11.2, 11.1, 11.1], "HSE06-D3(BJ)": [11.4, 11.3, 11.2, 11.1], "ωB97M-V": [11.5, 11.4, 11.3, 11.2], "spread": [0.4, 0.3, 0.3, 0.2]}}, "log10_share_of_sites_taken_if_it_did_not_react": {"r²SCAN+rVV10": [-6.4, -6.3, -6.2, -6.2], "rev-vdW-DF2": [-6.2, -6.1, -6.1, -6.0], "optB88-vdW": [-6.0, -6.0, -6.0, -5.9], "HSE06-D3(BJ)": [-6.1, -6.1, -6.1, -6.0], "ωB97M-V": [-6.2, -6.2, -6.1, -6.1], "spread": [0.4, 0.3, 0.2, 0.3]}}, "reactions": [{"equation": "C₄H₁₂NSi* + H₂ → C₄H₁₃NSi + H*", "vibrations": "calculated", "over_its_transition_state_from_the_bound_molecule": {"log10_prefactor_per_second_at_250_C": 8.8, "arrhenius_activation_energy_eV_at_250_C": {"r²SCAN+rVV10": 2.55, "rev-vdW-DF2": 2.52, "optB88-vdW": 2.61, "HSE06-D3(BJ)": 2.56, "ωB97M-V": 2.68}, "log10_rate_constant_per_second": {"r²SCAN+rVV10": [-21.5, -15.7, -11.8, -9.0], "rev-vdW-DF2": [-21.2, -15.4, -11.6, -8.8], "optB88-vdW": [-22.3, -16.4, -12.3, -9.4], "HSE06-D3(BJ)": [-21.8, -15.9, -11.9, -9.1], "ωB97M-V": [-23.1, -17.0, -12.9, -9.9], "spread": [1.9, 1.6, 1.3, 1.1]}}, "log10_reverse_rate_constant_per_second": {"r²SCAN+rVV10": [-4.3, -1.3, 0.8, 2.3], "rev-vdW-DF2": [-4.9, -1.7, 0.4, 1.9], "optB88-vdW": [-4.6, -1.5, 0.5, 2.1], "HSE06-D3(BJ)": [-5.4, -2.2, 0.0, 1.6], "ωB97M-V": [-5.2, -2.0, 0.2, 1.7], "spread": [1.1, 0.9, 0.8, 0.7]}, "desorption_of_its_by_product": {"log10_prefactor_per_second_at_250_C": 16.7, "arrhenius_activation_energy_eV_at_250_C": {"r²SCAN+rVV10": 0.43, "rev-vdW-DF2": 0.39, "optB88-vdW": 0.64, "HSE06-D3(BJ)": 0.51, "ωB97M-V": 0.52}, "log10_rate_constant_per_second": {"r²SCAN+rVV10": [11.5, 12.6, "at once", "at once"], "rev-vdW-DF2": [12.0, 13.0, "at once", "at once"], "optB88-vdW": [9.1, 10.6, 11.6, 12.3], "HSE06-D3(BJ)": [10.6, 11.8, 12.6, 13.1], "ωB97M-V": [10.5, 11.7, 12.5, 13.1], "spread": [2.9, 2.4, null, null]}}, "log10_chance_that_a_colliding_molecule_reacts_before_it_leaves": {"r²SCAN+rVV10": [-33.2, -27.2, -23.2, -20.3], "rev-vdW-DF2": [-32.6, -26.8, -22.8, -20.0], "optB88-vdW": [-33.6, -27.5, -23.5, -20.5], "HSE06-D3(BJ)": [-33.1, -27.2, -23.2, -20.2], "ωB97M-V": [-34.6, -28.4, -24.1, -21.1], "spread": [2.0, 1.6, 1.3, 1.1]}, "log10_rate_per_site_per_second": {"r²SCAN+rVV10": [-27.9, -22.0, -18.0, -15.1], "rev-vdW-DF2": [-27.4, -21.6, -17.7, -14.8], "optB88-vdW": [-28.3, -22.3, -18.3, -15.4], "HSE06-D3(BJ)": [-27.9, -22.0, -18.0, -15.1], "ωB97M-V": [-29.3, -23.1, -19.0, -15.9], "spread": [1.9, 1.5, 1.3, 1.1]}}]}, "notes_on_the_results": {"doubts": ["The crystal's own narrow channels run straight through the slab, to its held back. Its lowest empty level lies at its back."]}, "run_times": ["r²SCAN+rVV10 relaxation, with the learned potential PET-MAD choosing the steps, 6 runs (184 to 203 atoms): 45 to 206 s each on 16 vCPUs (AMD EPYC, Intel Xeon).", "r²SCAN+rVV10 single point, with a search for lower electronic states, 9 runs (184 to 203 atoms): 53 to 263 s each on 16 vCPUs (AMD EPYC, Intel Xeon).", "r²SCAN+rVV10 relaxation of a molecule in the DFT code, with the learned potential PET-MAD choosing the steps, 2 runs (2 to 19 atoms): 13 to 84 s each on 8 vCPUs (AMD EPYC, Intel Xeon).", "r²SCAN+rVV10 single point of a molecule in the DFT code, with a search for lower electronic states, 2 runs (2 to 19 atoms): 18 to 60 s each on 8 vCPUs (AMD EPYC, Intel Xeon).", "search for the step's paths with the learned potential PET-MAD and D3(BJ) (203 atoms): 6,456 s on 32 vCPUs (AMD EPYC).", "r²SCAN+rVV10 search for saddles and their ends in the DFT code, with the learned potential PET-MAD choosing the steps (203 atoms): 1,353 s on 16 vCPUs (AMD EPYC).", "anneals by molecular dynamics, and relaxations with a learned potential, and not DFT (184 atoms): 23 s on one shared H100.", "rev-vdW-DF2 single point of a molecule in the DFT code, with a search for lower electronic states, 2 runs (2 to 19 atoms): 10 to 67 s each on 8 vCPUs (AMD EPYC, Intel Xeon).", "optB88-vdW single point of a molecule in the DFT code, with a search for lower electronic states, 2 runs (2 to 19 atoms): 10 to 68 s each on 8 vCPUs (AMD EPYC, Intel Xeon).", "HSE06-D3(BJ) single point of a molecule in the DFT code, with a search for lower electronic states, 2 runs (2 to 19 atoms): 9 to 75 s each on 8 vCPUs (AMD EPYC, Intel Xeon).", "ωB97M-V single point of a molecule in the DFT code, with a search for lower electronic states, 2 runs (2 to 19 atoms): 25 to 181 s each on 8 vCPUs (AMD EPYC, Intel Xeon).", "rev-vdW-DF2 single point, with a search for lower electronic states (201 atoms): 65 s on 16 vCPUs (Intel Xeon).", "optB88-vdW single point, with a search for lower electronic states (201 atoms): 47 s on 16 vCPUs (AMD EPYC).", "HSE06-D3(BJ) single point, with a search for lower electronic states (201 atoms): 17 s on one H100.", "ωB97M-V single point, with a search for lower electronic states (201 atoms): 36 s on one H100.", "rev-vdW-DF2 single points on 4 structures in the DFT code, with a search for lower electronic states (203 atoms): 1,413 s on 16 vCPUs (Intel Xeon).", "optB88-vdW single points on 4 structures in the DFT code, with a search for lower electronic states (203 atoms): 290 s on 16 vCPUs (Intel Xeon).", "HSE06-D3(BJ) single points on 4 structures in the DFT code, with a search for lower electronic states (203 atoms): 73 s on one H100.", "ωB97M-V single points on 4 structures in the DFT code, with a search for lower electronic states (203 atoms): 122 s on one H100.", "r²SCAN+rVV10 force constants by finite differences in the DFT code, 10 runs (184 to 203 atoms): 177 to 2,319 s each on 16 vCPUs (AMD EPYC, Intel Xeon).", "r²SCAN+rVV10 force constants by finite differences in the DFT code, 2 runs (2 to 19 atoms): 25 to 1,232 s each on 8 vCPUs (AMD EPYC, Intel Xeon)."]}